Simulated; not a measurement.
{"material": "amorphous Sn₆₅In₂₀W₁₅ oxide", "nominal_atomic_percent": {"In": 6.56, "O": 67.21, "Sn": 21.31, "W": 4.92}, "how_its_cells_were_made": "The learned potential PET-MAD-S 1.6 cooled 6 melts of about 99 atoms (starting temperature 3400 to 3800 K) at 74 to 84 K/ps, with its pressure corrected to DFT's, to 45% of their starting temperature, and then to 300 K in a few ps. VASP, in r²SCAN+rVV10 without spin, then relaxed each glass's atoms and volume at 0 K. Springs kept the hot anions from pairing. So fast a quench leaves more disorder than a real glass has, and the composition may really crystallise or unmix.", "cell": "Number 5 of 6. One cell's values scatter about the glass's.", "atoms_in_the_cell": {"In": 6, "O": 66, "Sn": 21, "W": 5}, "structure": {"method": "A learned potential's quench, last relaxed in r²SCAN+rVV10 by our DFT code.", "cubic_cell_side_angstrom": 10.868, "positions_angstrom": {"In": [[6.21, 8.52, 7.15], [3.14, 10.53, 8.95], [7.61, 8.14, 1.83], [6.9, 0.11, 4.69], [8.86, 2.25, 6.49], [1.29, 1.08, 1.01]], "O": [[3.57, 7.8, 6.22], [6.06, 0.83, 1.02], [8.34, 10.38, 3.34], [1.55, 6.36, 7.48], [1.62, 9.25, 5.93], [7.21, 3.65, 10.36], [3.3, 6.4, 10.0], [3.39, 2.69, 7.87], [3.73, 6.59, 1.75], [2.38, 6.91, 3.9], [1.5, 0.59, 7.86], [3.89, 5.21, 6.83], [0.98, 8.88, 2.81], [3.0, 0.81, 2.17], [7.6, 9.56, 0.14], [9.87, 5.2, 3.88], [3.45, 3.99, 1.04], [8.67, 2.5, 1.44], [10.11, 2.74, 4.78], [5.87, 6.25, 0.11], [6.59, 4.52, 1.77], [4.9, 5.29, 4.27], [8.22, 8.01, 6.63], [10.53, 7.71, 5.0], [0.13, 1.99, 10.28], [9.62, 8.65, 1.55], [3.58, 9.15, 3.42], [1.21, 5.1, 5.23], [5.02, 7.85, 8.76], [4.44, 2.82, 5.51], [8.4, 6.26, 1.18], [4.95, 10.02, 10.31], [1.18, 4.96, 2.32], [3.23, 9.03, 0.93], [9.32, 3.21, 8.25], [9.67, 5.9, 7.06], [2.4, 8.61, 8.87], [8.27, 7.76, 3.79], [2.74, 1.24, 10.26], [10.77, 0.0, 4.16], [8.4, 0.83, 10.09], [4.95, 2.91, 2.85], [7.62, 1.97, 3.75], [6.15, 3.73, 7.19], [4.37, 10.78, 7.25], [1.37, 7.17, 0.86], [7.49, 4.98, 5.19], [5.63, 8.62, 1.64], [1.41, 4.31, 9.74], [2.65, 0.57, 5.15], [6.97, 9.95, 8.47], [5.08, 0.37, 3.66], [9.89, 9.07, 9.27], [9.75, 0.42, 6.65], [7.73, 6.5, 9.27], [10.26, 0.4, 1.63], [0.76, 10.07, 10.79], [6.02, 6.48, 6.69], [10.71, 6.71, 9.35], [9.51, 4.71, 10.3], [2.13, 3.1, 4.38], [6.95, 1.28, 6.41], [5.71, 9.37, 5.38], [5.89, 1.48, 9.13], [0.36, 2.59, 2.56], [0.92, 3.43, 7.36]], "Sn": [[9.11, 2.74, 10.29], [9.56, 10.16, 0.14], [9.55, 1.47, 3.17], [0.88, 8.25, 10.07], [1.66, 2.32, 8.95], [1.49, 7.21, 5.68], [8.88, 6.46, 5.2], [4.6, 10.42, 1.83], [2.61, 3.81, 6.26], [3.69, 9.71, 5.49], [9.93, 9.11, 3.52], [9.14, 7.5, 8.3], [4.63, 7.81, 10.81], [3.42, 6.85, 8.03], [6.75, 2.51, 2.0], [5.19, 1.9, 7.24], [10.68, 4.82, 8.49], [2.14, 5.31, 0.45], [0.72, 0.18, 6.03], [4.7, 4.86, 2.31], [3.61, 1.81, 3.85]], "W": [[5.78, 4.95, 5.89], [7.5, 5.43, 10.77], [0.44, 4.12, 3.72], [6.61, 0.02, 9.92], [2.46, 7.99, 2.48]]}}, "density": {"method": "The volume that VASP's r²SCAN+rVV10 gave after the learned potential's quench.", "known_error": "It was 4% from the measured density (root mean square) in 45 oxide glasses and dense films.", "g_per_cm3": 6.67}, "thermal_conductivity": {"method": "Calculated by the harmonic theory of Allen and Feldman, in r²SCAN+rVV10 without spin, by our plane-wave PAW DFT code. That relaxed the cell's atoms again at its volume, to 0.003 eV/Å, and found its force constants by perturbation theory, at 500 eV and Γ. They were interpolated to 4×4×4 wavevectors, with the long-ranged forces of the Born charges. A mode's diffusivity sums its couplings to the others by the heat flux, and we gave that sum's delta function a Gaussian's standard deviation of 1.1 meV, which is four spacings of the lower half of the modes. The modes have Bose–Einstein statistics, and the structure is frozen at every temperature. Anharmonicity, the long free paths of sound waves, any electrons' heat and a film's interfaces are left out.", "known_error": "It usually reads low, and it failed its check on films. For about 55 bulk oxide glasses at room temperature, it gave a median 0.8 of the measured value, and 0.65 to 1.1 for eight in ten. About a quarter of those were measured as diffusivities, which we multiplied by our own heat capacities. For 19 oxide and nitride films the median was 0.8 too, but that range was 0.5 to 1.6, and it predicted the changes between one laboratory's films no better than assuming none. In–Zn and In–Ga–Zn oxides read 0.45 to 0.75, and no oxide of Hf or Zr could be checked. Other temperatures are nearly unchecked, and the cold values can be much lower still, as Si₃N₄'s was at 100 K.", "at_300_k_w_per_m_k": 0.753, "along_x_y_and_z_at_300_k_w_per_m_k": [0.756, 0.765, 0.739], "by_temperature_w_per_m_k": {"100 K": 0.412, "150 K": 0.546, "200 K": 0.64, "250 K": 0.706, "300 K": 0.753, "400 K": 0.812, "500 K": 0.845, "600 K": 0.865}}, "dielectric_response": {"method": "Perturbation theory in r²SCAN+rVV10 by our DFT code, on a shifted 2×2×2 mesh, with the ions' part from the harmonic modes at Γ. One soft mode can dominate that part in a cell.", "known_error": "These weren't themselves checked against measurements. In 356 oxide cells both constants were a median 2% above those of a method in VASP, whose static constant erred by about 25% against measured oxides. That one was 1.6 to 1.8 times too high for five of nine films with much La or Zr, and only 0.4 to 0.6 of the four highest measured constants, those of Nb₂O₅, SrTa₂O₆, LaLuO₃ and a bismuth borate.", "electronic_dielectric_constant": 4.33, "static_dielectric_constant": 15.1, "mean_born_charges_e": {"In": 3.49, "O": -2.13, "Sn": 4.23, "W": 6.15}}, "run_times": ["r²SCAN+rVV10 relaxation, perturbation theory with a field and Allen–Feldman sums in our DFT code (98 atoms): 497 s on 16 vCPUs (AMD EPYC)."]}